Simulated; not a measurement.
{"formula": "Ge4Se3S", "space_group": "P-1", "property": "a dopant's or impurity's charge states, levels and formation energy", "of": {"defect": "Pd on Ge's site", "site": ["Ge", "2i", 0.2418, 0.616, 0.6208]}, "series": ["Guests on Ge's site in Ge4Se3S (P-1)", "Pd on Ge's site in different crystals"], "results": {"r²SCAN+rVV10": {"method": {"name": "r²SCAN+rVV10 supercell at one k-point, searched from several starting structures in PBEsol, corrected for its size, and set against HSE06's band edges, with the energies of the states that are stable or nearly so from a larger supercell of 144 atoms at four k-points", "program": "VASP 6.6.1 for the supercells and the alignment of the band edges, and our DFT code for the host's permittivities, gap in HSE06 and competing phases, with our own scripts for the search, the relaxations and the size correction", "known_error": "As it's run here, against 33 measured levels of 4d and 5d metals on a site (21 in Si or Ge), this method was 0.18 eV off on average, or 14% of the gap (35% at worst), and mostly too high, where guessing mid-gap is 26% off. Any that it didn't find in the gap (5) count as at its edge. That passed our mark. The tests of the method as it's run here weren't blind: the calculation, and our rules for which values count, were refined after results on those cases had been seen, though nothing was fitted to them. Formation energies were checked only for 8 interstitial 3d metals in Si, and were 0.43 eV (16%) from measured ones on average, and mostly too low.", "formation_energies": "They are VASP's, all raised by 0.04 eV, which is our DFT code's difference from it on single points at a charge of −2, each with its own elements. That is because VASP's PAW files here are lighter."}, "values": {"host_band_gap_in_HSE06_eV": 1.46, "stable_charges": [0, -1, -2], "transition_levels": [{"charges": "0/-1", "above_valence_band_eV": 0.55, "below_conduction_band_eV": 0.9}, {"charges": "-1/-2", "above_valence_band_eV": 0.69, "below_conduction_band_eV": 0.77}], "formation_energy_with_fermi_level_at_valence_band_top_eV": {"0": 1.63, "-1": 2.19, "-2": 2.87}, "formation_energy_with_fermi_level_in_mid_gap_eV": 1.42, "growth_for_these_energies": {"favours_the_defect": "most", "chemical_potentials_from_elements_at_0_K_eV": {"Pd": -0.94, "Ge": 0.0}, "in_equilibrium_with": ["the phases into which the crystal would decompose, in its place", "elemental Ge", "solid GeS₂ from the Materials Project", "solid PdGeS (structure by analogy)"]}, "unpaired_electrons": {"0": 0, "-1": 1, "-2": 0}, "capture_of_a_carrier": {"check_of_the_relaxation_energy": {"method": "r²SCAN+rVV10 in VASP, on its own structures, corrected for each cell's size", "in_the_first_supercell_at_one_k_point_eV": 0.43, "in_144_atoms_with_four_k_points_eV": 0.43}, "charge_before": -1, "captures": "electron", "zero_phonon_line_eV": 0.77, "relaxation_energy_eV": 0.43, "mean_phonon_energy_meV": null, "huang_rhys_factor": null, "classical_barrier_to_nonradiative_capture_eV": null, "emission_peak_if_radiative_eV": null, "emission_width_at_300_K_eV": null}}, "bader_charges": {"method": "Bader's partition of r²SCAN+rVV10's density in our DFT code, on VASP's structures and spins, in units of e. They are usually much smaller than formal charges.", "by_the_cell's_charge": {"0": {"guest": 0.11, "atom_that_it_replaces": 0.74, "nearest_neighbours": [{"element": "Ge", "count": 2, "mean_charge": 0.78, "in_the_perfect_crystal": 0.74}, {"element": "Se", "count": 2, "mean_charge": -0.54, "in_the_perfect_crystal": -0.68}, {"element": "S", "count": 1, "mean_charge": -0.77, "in_the_perfect_crystal": -0.86}]}, "−1": {"guest": 0.06, "atom_that_it_replaces": 0.74, "nearest_neighbours": [{"element": "Ge", "count": 2, "mean_charge": 0.75, "in_the_perfect_crystal": 0.74}, {"element": "Se", "count": 2, "mean_charge": -0.62, "in_the_perfect_crystal": -0.68}, {"element": "S", "count": 1, "mean_charge": -0.81, "in_the_perfect_crystal": -0.86}]}, "−2": {"guest": -0.06, "atom_that_it_replaces": 0.74, "nearest_neighbours": [{"element": "Ge", "count": 2, "mean_charge": 0.72, "in_the_perfect_crystal": 0.74}, {"element": "Se", "count": 3, "mean_charge": -0.66, "in_the_perfect_crystal": -0.68}, {"element": "S", "count": 1, "mean_charge": -0.89, "in_the_perfect_crystal": -0.86}]}}}, "second_code": {"method": "Our DFT code repeated the stable states in r²SCAN+rVV10 as single points on VASP's structures and spins, with its own PAW files and its own energies of the elements. It then searched each for a lower electronic state, with the spin free and the atoms held. The structures, the band edges, any change in a larger supercell and any hydrogen-like estimate are taken from the first calculation, so those aren't checked.", "levels_above_valence_band": {"(0/−1)": {"VASP_eV": 0.55, "dft_eV": 0.55, "difference_as_percent_of_the_gap": 0.0}, "(−1/−2)": {"VASP_eV": 0.69, "dft_eV": 0.71, "difference_as_percent_of_the_gap": 1.9}}, "formation_energy_from_the_elements_in_mid_gap": {"VASP_eV": 0.44, "dft_eV": 0.48, "difference_as_percent": 8.6}, "search_by_charge": {"0": "It found no state more than 0.05 eV lower.", "−1": "It found no state more than 0.05 eV lower.", "−2": "It found no state more than 0.05 eV lower."}}, "g0w0": {"method": "Our DFT code ran G₀W₀ from r²SCAN, without spin–orbit coupling, on the host's own cell, with a k-mesh of 3×3×2, and on the defect's closed shells, with the supercell's 64 sites and one k-point. A closed shell's quasiparticle gives the level with the atoms held, and our own code corrects that for the cell's size, taking its charge as a point. VASP's energy of the relaxation that follows is added where an electron leaves, and subtracted where one arrives. A level that takes several electrons at once is the mean of its steps. These levels weren't converged in the cell's size or checked against measurements, and a d or f level can depend strongly on the functional from which G₀W₀ starts.", "host's_gap_eV": 1.6, "levels": {"(0/−1)": {"r²SCAN+rVV10's_level_as_percent_of_HSE06's_gap": 38, "G₀W₀'s_level_above_its_valence_band_eV": 0.62, "as_percent_of_its_gap": 39, "steps": [{"from_charge": 0, "to_charge": -1, "G₀W₀'s_level_with_the_atoms_held_eV": 0.9, "r²SCAN+rVV10's_relaxation_energy_eV": 0.19, "change_in_a_larger_supercell_eV": -0.09}]}, "(−1/−2)": {"r²SCAN+rVV10's_level_as_percent_of_HSE06's_gap": 47, "G₀W₀'s_level_above_its_valence_band_eV": 0.78, "as_percent_of_its_gap": 48, "steps": [{"from_charge": -2, "to_charge": -1, "G₀W₀'s_level_with_the_atoms_held_eV": 0.66, "change_in_a_larger_supercell_eV": -0.06}]}}}}, "HSE06": {"method": {"name": "HSE06 supercell at one k-point, with the atoms relaxed from where r²SCAN+rVV10 left them after a search in PBEsol, and corrected for its size, with r²SCAN+rVV10's changes of energy in a larger supercell of 144 atoms at four k-points", "program": "Our DFT code, after the semilocal runs in VASP 6.6.1, with our own scripts for the search, the relaxations and the size correction", "known_error": "As it's run here, against 33 measured levels of 4d and 5d metals on a site (21 in Si or Ge), this method was 0.12 eV off on average, or 10% of the gap (32% at worst), and mostly too high, where guessing mid-gap is 26% off. Any that it didn't find in the gap (6) count as at its edge. That passed our mark. The tests of the method as it's run here weren't blind: the calculation, and our rules for which values count, were refined after results on those cases had been seen, though nothing was fitted to them."}, "values": {"host_band_gap_eV": 1.46, "stable_charges": [0, -1, -2], "transition_levels": [{"charges": "0/-1", "above_valence_band_eV": 0.57, "below_conduction_band_eV": 0.9}, {"charges": "-1/-2", "above_valence_band_eV": 0.85, "below_conduction_band_eV": 0.62}], "capture_of_a_carrier": {"check_of_the_relaxation_energy": {"method": "r²SCAN+rVV10 in VASP, on its own structures, corrected for each cell's size", "in_144_atoms_with_four_k_points_eV": 0.1, "note": "If the defect's level is nearly degenerate, those four can hide a real Jahn–Teller distortion, and that cell's value may itself be too low."}, "doubt": "In r²SCAN+rVV10 a larger supercell with four k-points makes the relaxation energy 41% lower. If the defect's level is nearly degenerate, those four can hide a real Jahn–Teller distortion, and that cell's value may itself be too low. Neither cell's value is known to be right. This capture's own is the first cell's, so it and the distance, Huang–Rhys factor, barrier and emission that go with it can't be trusted. The zero-phonon line doesn't depend on it.", "charge_before": -2, "captures": "hole", "zero_phonon_line_eV": 0.85, "relaxation_energy_eV": 0.3, "mean_phonon_energy_meV": null, "huang_rhys_factor": null, "classical_barrier_to_nonradiative_capture_eV": null, "emission_peak_if_radiative_eV": null, "emission_width_at_300_K_eV": null}}}, "DD-RSH-CAM": {"method": {"name": "DD-RSH-CAM supercell at one k-point, with the atoms relaxed from where r²SCAN+rVV10 left them after a search in PBEsol, and corrected for its size, with r²SCAN+rVV10's changes of energy in a larger supercell of 144 atoms at four k-points", "program": "Our DFT code, after the semilocal runs in VASP 6.6.1, with our own scripts for the search, the relaxations and the size correction", "known_error": "As it's run here, against 31 measured levels of 4d and 5d metals on a site (21 in Si or Ge), this method was 0.17 eV off on average, or 13% of the gap (32% at worst), and mostly too high, where guessing mid-gap is 25% off. Any that it didn't find in the gap (6) count as at its edge. That passed our mark. It gave no value for 2 more. The tests of the method as it's run here weren't blind: the calculation, and our rules for which values count, were refined after results on those cases had been seen, though nothing was fitted to them."}, "values": {"host_band_gap_eV": 1.41, "stable_charges": null, "transition_levels": [{"charges": "+1/0", "above_valence_band_eV": null, "below_conduction_band_eV": null}, {"charges": "0/-1", "above_valence_band_eV": 0.47, "below_conduction_band_eV": 0.94}, {"charges": "-1/-2", "above_valence_band_eV": 0.89, "below_conduction_band_eV": 0.52}], "capture_of_a_carrier": {"check_of_the_relaxation_energy": {"method": "r²SCAN+rVV10 in VASP, on its own structures, corrected for each cell's size", "in_144_atoms_with_four_k_points_eV": 0.1, "note": "If the defect's level is nearly degenerate, those four can hide a real Jahn–Teller distortion, and that cell's value may itself be too low."}, "doubt": "In r²SCAN+rVV10 a larger supercell with four k-points makes the relaxation energy 41% lower. If the defect's level is nearly degenerate, those four can hide a real Jahn–Teller distortion, and that cell's value may itself be too low. Neither cell's value is known to be right. This capture's own is the first cell's, so it and the distance, Huang–Rhys factor, barrier and emission that go with it can't be trusted. The zero-phonon line doesn't depend on it.", "charge_before": -2, "captures": "hole", "zero_phonon_line_eV": 0.89, "relaxation_energy_eV": 0.29, "mean_phonon_energy_meV": null, "huang_rhys_factor": null, "classical_barrier_to_nonradiative_capture_eV": null, "emission_peak_if_radiative_eV": null, "emission_width_at_300_K_eV": null}}}}, "formation_energy_from_the_elements_in_mid_gap": {"about": "The guest comes from its element at 0 K, and any atom that it replaces returns to its own, so no compound limits their chemical potentials. The Fermi level is in the middle of HSE06's gap, and each method has its own lowest charge there. The elements have r²SCAN's structures and magnetic orders in each method, but for weak moments and moves worth under 0.05 eV, and any change that r²SCAN found in a larger supercell is added in each. Unless it's noted otherwise, the r²SCAN and rev-vdW-DF2 values are VASP's, shifted by our DFT code's difference from it on single points in r²SCAN. The HSE06 value comes from the same code and supercells as its levels, with no dispersion forces. The rev-vdW-DF2 value comes from single points in VASP on r²SCAN's structures and spins, at each charge within 0.5 eV of the lowest in r²SCAN. HSE06's and rev-vdW-DF2's formation energies haven't been checked against measurements. The charge in mid-gap is −2 in r²SCAN+rVV10, −1 in HSE06, −2 in rev-vdW-DF2. HSE06's value rests on elemental Pd, and a hybrid is poorly suited to a metal with partly filled d bands.", "r²SCAN+rVV10": {"program": "VASP, shifted towards our DFT code", "charge": -2, "energy_eV": 0.48}, "HSE06": {"program": "our DFT code", "charge": -1, "energy_eV": 0.18, "by_charge_with_fermi_level_at_valence_band_top_eV": {"0": 0.35, "−1": 0.92, "−2": 1.76}}, "rev-vdW-DF2": {"program": "VASP, shifted towards our DFT code", "charge": -2, "energy_eV": 0.76}, "agreement": {"on_the_sign": "they agree", "spread_eV": 0.58, "spread_as_percent_of_the_mean_size": 123}}, "explaining_quantities": {"about": "These are for the first supercell, and the charges that came out stable, except those whose energy is only an estimate. Each functional relaxes from the last one's structure, and stops once it's predicted to gain under 8 meV more (16 in r²SCAN, after its first step), so distances may be a few hundredths of an Å off its own minimum, or still the last one's. One k-point can split bonds that should be equal, by as much as 6% for a soft centre in a narrow gap, and so a splitting of that size doesn't show a real distortion. A guest's move off its site may be false too. Orbitals are Kohn–Sham ones at the supercell's one k-point, which misses the band edges, and count from that functional's own valence-band top with no correction for the cell's charge, so they aren't transition levels. The nearest atoms needn't all be bonded.", "host_band_edges_on_r²SCAN+rVV10's_structure_with_the_mean_potentials_aligned": {"r²SCAN+rVV10": {"valence_band_top_eV": 0.0, "conduction_band_bottom_eV": 1.1}, "HSE06": {"valence_band_top_eV": -0.16, "conduction_band_bottom_eV": 1.3}}, "host_static_permittivity_in_r²SCAN_principal_values": [17.0, 17.6, 21.9], "r²SCAN+rVV10": {"moments_and_shares": "within VASP's atomic spheres", "nearest_atoms_of_the_replaced_atom_Å": {"S": [2.44], "Se": [2.57, 2.59]}, "by_charge": {"0": {"nearest_atoms_Å": {"S": [2.44], "Se": [2.46, 2.53], "Ge": [2.49, 2.69]}, "guest_off_its_site_Å": 1.32, "largest_move_of_a_host_atom_Å": 0.46, "the_cell's_moment_μB": 0, "highest_filled_orbital": {"eV": -0.15, "percent_on_the_guest": 5}, "lowest_empty_orbital": {"eV": 0.5, "percent_on_the_guest": 34}}, "-1": {"nearest_atoms_Å": {"S": [2.47], "Ge": [2.49, 2.63], "Se": [2.51, 2.66]}, "guest_off_its_site_Å": 1.33, "largest_move_of_a_host_atom_Å": 0.32, "the_cell's_moment_μB": 1, "moment_on_the_guest_μB": 0.34, "highest_filled_orbital": {"eV": 0.29, "percent_on_the_guest": 30}, "lowest_empty_orbital": {"eV": 0.68, "percent_on_the_guest": 40}}, "-2": {"nearest_atoms_Å": {"Ge": [2.5, 2.5], "Se": [2.5, 2.81, 2.81], "S": [2.79]}, "guest_off_its_site_Å": 1.03, "largest_move_of_a_host_atom_Å": 0.82, "the_cell's_moment_μB": 0, "highest_filled_orbital": {"eV": 0.28, "percent_on_the_guest": 29}, "lowest_empty_orbital": {"eV": 1.22, "percent_on_the_guest": 21}}}}, "HSE06": {"moments_and_shares": "Hirshfeld's and Voronoi's, in our DFT code", "nearest_atoms_of_the_replaced_atom_Å": {"S": [2.43], "Se": [2.57, 2.57]}, "by_charge": {"0": {"nearest_atoms_Å": {"S": [2.43], "Se": [2.43, 2.47], "Ge": [2.53, 2.75]}, "guest_off_its_site_Å": 1.3, "largest_move_of_a_host_atom_Å": 0.45, "the_cell's_moment_μB": 0, "highest_filled_orbital": {"eV": -0.15, "percent_on_the_guest": 2}, "lowest_empty_orbital": {"eV": 0.96, "percent_on_the_guest": 25}}, "-1": {"nearest_atoms_Å": {"S": [2.48], "Se": [2.51, 2.62], "Ge": [2.53, 2.67]}, "guest_off_its_site_Å": 1.3, "largest_move_of_a_host_atom_Å": 0.31, "the_cell's_moment_μB": 1, "moment_on_the_guest_μB": 0.41, "highest_filled_orbital": {"eV": 0.23, "percent_on_the_guest": 17}, "lowest_empty_orbital": {"eV": 1.23, "percent_on_the_guest": 30}}, "-2": {"nearest_atoms_Å": {"Se": [2.51, 2.82, 2.82], "Ge": [2.52, 2.52], "S": [2.8]}, "guest_off_its_site_Å": 1.03, "largest_move_of_a_host_atom_Å": 0.8, "the_cell's_moment_μB": 0, "highest_filled_orbital": {"eV": 0.29, "percent_on_the_guest": 19}, "lowest_empty_orbital": {"eV": 1.62, "percent_on_the_guest": 11}}}}, "DD-RSH-CAM": {"moments_and_shares": "Hirshfeld's and Voronoi's, in our DFT code", "nearest_atoms_of_the_replaced_atom_Å": {"S": [2.43], "Se": [2.58, 2.58]}, "by_charge": {"+1": {"is_settled": false, "nearest_atoms_Å": {"S": [2.51], "Se": [2.55, 2.59, 2.59], "Ge": [2.84, 2.9]}, "guest_off_its_site_Å": 0.84, "largest_move_of_a_host_atom_Å": 0.85, "the_cell's_moment_μB": 1, "moment_on_the_guest_μB": 0.54, "highest_filled_orbital": {"percent_on_the_guest": 1}, "lowest_empty_orbital": {"eV": 0.45, "percent_on_the_guest": 12}}, "0": {"is_settled": false, "nearest_atoms_Å": {"Se": [2.44, 2.48], "S": [2.44], "Ge": [2.54, 2.76]}, "guest_off_its_site_Å": 1.29, "largest_move_of_a_host_atom_Å": 0.44, "the_cell's_moment_μB": 0, "highest_filled_orbital": {"eV": -0.14, "percent_on_the_guest": 2}, "lowest_empty_orbital": {"eV": 0.98, "percent_on_the_guest": 24}}, "-1": {"is_settled": false, "nearest_atoms_Å": {"S": [2.5], "Se": [2.53, 2.63], "Ge": [2.56, 2.7]}, "guest_off_its_site_Å": 1.27, "largest_move_of_a_host_atom_Å": 0.3, "the_cell's_moment_μB": 1, "moment_on_the_guest_μB": 0.49, "highest_filled_orbital": {"eV": 0.11, "percent_on_the_guest": 10}, "lowest_empty_orbital": {"eV": 1.39, "percent_on_the_guest": 28}}, "-2": {"is_settled": false, "nearest_atoms_Å": {"Ge": [2.52, 2.53], "Se": [2.54, 2.81, 2.95], "S": [2.87]}, "guest_off_its_site_Å": 1.05, "largest_move_of_a_host_atom_Å": 0.7, "the_cell's_moment_μB": 0, "highest_filled_orbital": {"eV": 0.24, "percent_on_the_guest": 18}, "lowest_empty_orbital": {"eV": 1.62, "percent_on_the_guest": 5}}}}}, "structure": {"host": {"relaxed_in": "r²SCAN+rVV10", "relaxed_by": "our DFT code", "cell": {"a": 5.879, "b": 5.879, "c": 11.485, "alpha": 101.76, "beta": 102.22, "gamma": 100.71}, "sites": [["Ge", "2i", 0.1277, 0.246, 0.1248], ["Ge", "2i", 0.2418, 0.616, 0.6208], ["Ge", "2i", 0.2437, 0.8702, 0.3798], ["Ge", "2i", 0.3627, 0.2547, 0.8678], ["Se", "2i", 0.2075, 0.697, 0.1512], ["Se", "2i", 0.2975, 0.8064, 0.8498], ["Se", "2i", 0.3033, 0.2989, 0.3545], ["S", "2i", 0.1889, 0.2112, 0.6502]], "starting_structure": "an ordered model of a disordered alloy, made by putting other elements into a structure from the Materials Project or the Crystallography Open Database and relaxing it with the learned potential PET-OMat"}, "defect_in_r²SCAN+rVV10": {"supercell_vectors_Å": [[-11.759, 0.017, -0.021], [3.539, -2.952, -10.849], [-3.71, -11.548, 0.007]], "the_16_nearest_atoms_from_the_guest_by_charge_Å": {"0": [["S", 1.26, -2.06, 0.34], ["Se", -2.15, 1.05, 0.54], ["Ge", -0.81, -0.02, -2.36], ["Se", 0.78, 0.82, 2.26], ["Ge", -1.13, -2.44, 0.18], ["Ge", -1.64, 0.54, 3.05], ["S", -0.82, 2.3, -2.77], ["Se", -1.68, -1.98, 2.68], ["Se", 2.62, -0.55, -2.67], ["Ge", 1.62, -2.24, 2.74], ["Ge", 1.6, 2.64, -2.37], ["S", 0.15, 3.88, 0.49], ["Se", 3.93, 0.83, 0.43], ["Se", -3.24, -0.56, -2.6], ["Ge", -2.23, 3.55, 0.24], ["Ge", 0.65, 3.34, 2.78]], "-1": [["S", 1.26, -2.09, 0.37], ["Ge", -0.75, -0.04, -2.37], ["Se", -2.21, 1.04, 0.57], ["Ge", -1.11, -2.37, 0.16], ["Se", 0.77, 0.89, 2.39], ["Ge", -1.64, 0.58, 3.07], ["S", -0.82, 2.32, -2.77], ["Se", -1.68, -1.95, 2.67], ["Se", 2.62, -0.55, -2.69], ["Ge", 1.59, 2.65, -2.37], ["S", 0.16, 3.86, 0.52], ["Ge", 1.61, -2.26, 2.74], ["Se", 3.86, 0.85, 0.42], ["Ge", -2.22, 3.54, 0.24], ["Se", -3.23, -0.56, -2.63], ["S", 0.25, -3.49, -2.71]], "-2": [["Ge", -0.02, 2.2, -1.19], ["Se", 1.23, -1.02, -1.92], ["Ge", -2.15, -0.36, -1.24], ["S", -0.14, -2.5, 1.22], ["Se", 2.46, 0.54, 1.25], ["Se", -0.65, 0.6, 2.67], ["S", -2.37, 2.01, -1.85], ["Ge", -2.46, -2.72, 0.92], ["Ge", 2.35, 3.01, 0.96], ["Se", -3.74, 0.68, 1.25], ["S", -1.35, 3.62, 1.29], ["Ge", 1.2, -3.55, -1.6], ["Ge", 3.8, -0.55, -1.62], ["Ge", 3.23, -2.59, 1.05], ["Se", 0.62, 1.92, -3.83], ["Se", -1.77, -0.93, -3.9]]}}}, "notes": {"on all the methods": ["Charges from +2 to −2 were calculated, in a supercell of 64 atoms whose images lie 11.8 Å apart. There, at one mean-value k-point, away from Γ, VASP relaxed 144 defect structures with PBEsol, and then, with r²SCAN+rVV10, the best at each charge that the defect held. A relaxation stops, often at its first step in the second functional, once it is predicted to gain under 4 meV more in the first or 8 meV in the second (16 after its first step), and that gain is counted. One that runs out of steps may have up to 50 meV left. The size correction (after Kumagai and Oba) uses a static permittivity of 17 to 22 by axis. Of the structures in PBEsol, 60 began from random distortions on the reported site, at charges of +2, +1, 0, −1 and −2, and 20 of these came to no usable end. Where PBEsol left other forms near the best there, the lowest few were relaxed in r²SCAN+rVV10 too. Last, eight in PBEsol began from the best structure of a nearby charge. That stage found no clearly lower state that is counted. Since the first supercell's size can decide between close structures, five more of them, at charges of −1 and −2, were relaxed in r²SCAN+rVV10 in a larger one too. No clearly lower state came of that. Each of three sites of Ge had its own search through the charges. The numbers here are for the site Ge2, on which the defect costs least in r²SCAN+rVV10, to within 0.1 eV, in mid-gap. Of the four sites that Ge has, only three were calculated.", "The levels on the other sites are only for information, and are from r²SCAN+rVV10's energies in the first supercell, counted from HSE06's valence-band top. On Ge3 it costs 0.01 eV more in mid-gap, and has (0/−1) at 0.62 eV; (−1/−2) at 0.81 eV. On Ge1 it costs 0.05 eV more in mid-gap, and has (0/−1) at 0.65 eV; (−1/−2) at 0.75 eV.", "An electron that might trap itself beside it wasn't sought.", "Only the nearest neighbours are listed, so longer bonds may be left out.", "An element's sites are numbered in the order in which the structure lists them.", "Every value leaves out spin–orbit coupling, which in r²SCAN+rVV10 hardly changes the host's gap.", "The host was relaxed with its symmetry kept. On a coarser k-mesh that both codes took, VASP's gap with the supercell's PAW files differs from our DFT code's in HSE06 by −0.006 eV (−0.4%), and in DD-RSH-CAM by +0.026 eV (+1.8%).", "DD-RSH-CAM's share of exact exchange comes from the electronic permittivity in r²SCAN, and wasn't made self-consistent. Fitted to the screening in the random-phase approximation on r²SCAN's bands, its inverse range is 1.24 Å⁻¹.", "The search can still miss a lower structure. In 91 settled defects of a random sample, twelve further random starting structures at each charge that they held lowered the least energy at some Fermi level by over 0.1 eV in 11, in r²SCAN's first supercell. The median of those falls was 0.4 eV (17% of the gap), and the largest 1.9 eV. Counting unstable charges too, 27 of 424 states fell by over 0.1 eV. This record's values include no such further random structures.", "To scale any error here, 0.1 eV is 6.9% of this crystal's gap in HSE06. The tests and other runs of ours that the methods' notes cite mostly used earlier builds of the programs."], "on r²SCAN+rVV10": ["Aligned by the mean electrostatic potential, HSE06's valence-band top lies 0.16 eV below r²SCAN+rVV10's, and its conduction-band bottom 0.19 eV above r²SCAN+rVV10's, whose gap is 1.10 eV with the supercell's settings. Unless it is said below, a deep level stays put while those edges move, so its depth changes by that edge's shift.", "With r²SCAN+rVV10, VASP also relaxed the states that are stable or nearly so in a larger supercell, of 144 atoms whose images lie 15.6 Å apart, and corrected them likewise. That changed their energies by −0.10 eV at +2, −0.06 eV at +1, +0.07 eV at 0, −0.02 eV at −1 and −0.08 eV at −2. In that cell they and the perfect crystal were last relaxed with four k-points in place of one, which by itself changed their energies by up to 0.05 eV, except that a state with a trapped or a widely spread carrier kept one, and takes that change from a state without it. The results include those changes, while the structures and the relaxation that follows a capture are the first cell's. Any other charge takes the change of the nearest one that was repeated. Counting from the valence-band top, the first cell alone gave (0/−1) at 0.64 eV; (−1/−2) at 0.75 eV.", "No positive state was found to be stable in the gap (though the crossing (+1/0) lies only 0.01 eV inside the valence band).", "At a charge of 0, it has 1 S at 2.44 Å, 2 Se at 2.46 to 2.53 Å and 2 Ge at 2.49 to 2.69 Å, where Ge had 1 S at 2.44 Å and 2 Se at 2.57 Å (of which 1 Se is now 4.04 Å away), and lies 1.3 Å off the site. At a charge of −1, with one unpaired electron and 44% of the atoms' spin on one Pd, it has 1 S at 2.47 Å, 2 Ge at 2.49 to 2.63 Å and 2 Se at 2.51 to 2.66 Å, where Ge had 1 S at 2.44 Å and 2 Se at 2.57 Å (of which 1 Se is now 3.98 Å away), and lies 1.3 Å off the site. At a charge of −2, it has 2 Ge at 2.50 Å, 3 Se at 2.50 to 2.81 Å and 1 S at 2.79 Å, where Ge had 1 S at 2.44 Å and 2 Se at 2.57 Å, and lies 1.0 Å off the site, and one Se atom has moved 0.8 Å towards the defect's site.", "These energies put the crystal 31 meV per atom above its competing phases of other formulas, so it is taken as level with them, which narrows the chemical potentials' range or fixes them.", "At a charge of −1 the defect can capture an electron from the conduction-band bottom, which frees 0.77 eV. The atoms then rearrange, by 19.6 amu^½ Å in mass-weighted distance, and give 0.43 eV to phonons, so the emission peaks at 0.33 eV. Of that relaxation, 0.09 eV is the correction for the cell's size, mostly for the ions' polarisation beyond it. The motion and its forces are only those within the cell. An atom moves by 1.5 Å or more, even to the nearest copy of the final structure. Any error in HSE06's gap passes into these energies. So this capture's relaxation probably includes a step from one well to another, which one pair of parabolas doesn't describe, and no phonon energy, Huang–Rhys factor, barrier or width is given. This isn't the light of a transition within Pd's own d or f shells, which wasn't calculated. By these energies so much of what the capture frees goes to phonons that it would hardly give light, so its peak is only for information. In our tests of an earlier version of this method in GaN, emission peaks were 0.15 to 0.9 eV too low, or 4 to 26% of its gap.", "Where Pd has a partly filled d or f shell, its levels are less sure, since r²SCAN misplaces such a shell.", "These numbers aren't settled, and are only for information. With the Fermi level at the valence-band top, the formation energy came out at 1.88 eV at a charge of +2 and 1.65 eV at +1.", "With the Fermi level less than 0.02 eV below the conduction-band bottom its energy is below zero, so it would form until it had pushed the Fermi level back.", "The charge −1 is stable by only 0.07 eV, which is within this method's error, so it may not be stable at all.", "The chemical potentials rest on energies at 0 K in r²SCAN+rVV10, by our DFT code, of the elements, the host and any competing phases, each relaxed within its symmetry and searched for lower magnetic states in small cells. Those phases were picked from lists of known and predicted crystals by earlier calculations and learned potentials' estimates, so one may have been missed. Unmeasured cells that seem to be only the host with a little of the guest weren't counted.", "The potentials depend on a compound of which our lists have no measured structure. If it isn't really so stable, the defect would usually cost less."], "on HSE06": ["Our DFT code then relaxed the perfect cell and six of the defect's structures in HSE06, on the same lattice but without dispersion forces. The perfect cell's atoms moved by up to 0.02 Å, which gained 0.02 eV, and the defect's structures were given the same moves beforehand. The valence-band top and the gap of 1.47 eV are HSE06's by our DFT code for the crystal's own cell, whose atoms were relaxed likewise, but on a k-mesh and with its symmetry kept. That widened the gap by 0.01 eV.", "At each structure's end our DFT code searched for a lower electronic state, with the net spin free. The atoms were held in that search, so it can miss a state that is lower only once they have moved. For the states that count it found none more than 0.03 eV lower.", "With r²SCAN+rVV10, VASP also relaxed the states that are stable or nearly so in a larger supercell, of 144 atoms whose images lie 15.6 Å apart, and corrected them likewise. That changed their energies by −0.10 eV at +2, −0.06 eV at +1, +0.07 eV at 0, −0.02 eV at −1 and −0.08 eV at −2. In that cell they and the perfect crystal were last relaxed with four k-points in place of one, which by itself changed their energies by up to 0.05 eV, except that a state with a trapped or a widely spread carrier kept one, and takes that change from a state without it. HSE06 wasn't run in that cell, and its energies at those charges are given the same changes. Any other charge takes the change of the nearest one that was repeated.", "As the Fermi level rises through the gap, the defect's charge goes from 0 to −1, then −2. (0/−1) lies 0.57 eV above the valence-band top and 0.90 eV below the conduction-band bottom. (−1/−2) lies 0.85 eV above the valence-band top and 0.62 eV below the conduction-band bottom. No positive state was found to be stable in the gap (though +1 misses by under 0.01 eV).", "Counting from the valence-band top, the study from r²SCAN+rVV10's energies, in HSE06's gap of 1.46 eV on r²SCAN's structure, has (0/−1) at 0.55 eV; (−1/−2) at 0.69 eV.", "At a charge of 0, it has 2 Se at 2.43 to 2.47 Å, 1 S at 2.43 Å and 2 Ge at 2.53 to 2.75 Å, where Ge had 1 S at 2.44 Å and 2 Se at 2.56 Å (of which 1 Se is now 4.08 Å away), and lies 1.3 Å off the site. At a charge of −1, with one unpaired electron and 42% of the atoms' spin on one Pd, it has 1 S at 2.48 Å, 2 Se at 2.51 to 2.62 Å and 2 Ge at 2.53 to 2.67 Å, where Ge had 1 S at 2.44 Å and 2 Se at 2.56 Å (of which 1 Se is now 4.00 Å away), and lies 1.3 Å off the site. At a charge of −2, it has 3 Se at 2.51 to 2.82 Å, 2 Ge at 2.52 Å and 1 S at 2.80 Å, where Ge had 1 S at 2.44 Å and 2 Se at 2.56 Å, and lies 1.0 Å off the site, and one Se atom has moved 0.8 Å towards the defect's site.", "The defect's own relaxation in HSE06 gained 0.03 eV at +2, 0.03 eV at +1, 0.04 eV at 0, 0.02 eV at −1 and 0.02 eV at −2.", "At a charge of −2 the defect can capture a hole from the valence-band top, which frees 0.85 eV. The atoms then rearrange, by 19.6 amu^½ Å in mass-weighted distance, and give 0.30 eV to phonons. Of that relaxation, 0.03 eV is the correction for the cell's size, mostly for the ions' polarisation beyond it. The motion and its forces are only those within the cell. An atom moves by 1.5 Å or more, even to the nearest copy of the final structure. Any error in HSE06's gap passes into these energies. One pair of parabolas doesn't describe so long a move, so the phonons' energy, the Huang–Rhys factor and the barrier can't be trusted. This isn't the light of a transition within Pd's own d or f shells, which wasn't calculated. This hybrid's light, as it's calculated here, wasn't checked against measurement. In r²SCAN+rVV10 a larger supercell with four k-points makes the relaxation energy 41% lower. If the defect's level is nearly degenerate, those four can hide a real Jahn–Teller distortion, and that cell's value may itself be too low. Neither cell's value is known to be right. This capture's own is the first cell's, so it and the distance, Huang–Rhys factor, barrier and emission that go with it can't be trusted. The zero-phonon line doesn't depend on it.", "Where Pd has a partly filled d or f shell, its levels are less sure, since its starting structures and spins come from semilocal functionals, and a hybrid too can misplace such a shell."], "on DD-RSH-CAM": ["Our DFT code then relaxed the perfect cell and six of the defect's structures in DD-RSH-CAM, on the same lattice but without dispersion forces. The perfect cell's atoms moved by up to 0.02 Å, which gained 0.01 eV, and the defect's structures were given the same moves beforehand. The valence-band top and the gap of 1.41 eV are DD-RSH-CAM's by our DFT code for the crystal's own cell, whose atoms were relaxed likewise, but on a k-mesh and with its symmetry kept. That hardly changed the gap. DD-RSH-CAM's share of exact exchange falls from 100% at short range to 8% at long range, which is the inverse of the crystal's electronic permittivity, and is half way between at 0.4 Å.", "A carrier is widely spread in the hybrid. In so small a cell such a hole's exchange with itself and the size correction tend to make its level too deep, and it may really be shallow. The levels beside a charge of +1 aren't settled.", "At each structure's end our DFT code searched for a lower electronic state, with the net spin free. The atoms were held in that search, so it can miss a state that is lower only once they have moved. For the states that count it found none more than 0.03 eV lower.", "With r²SCAN+rVV10, VASP also relaxed the states that are stable or nearly so in a larger supercell, of 144 atoms whose images lie 15.6 Å apart, and corrected them likewise. That changed their energies by −0.10 eV at +2, −0.06 eV at +1, +0.07 eV at 0, −0.02 eV at −1 and −0.08 eV at −2. In that cell they and the perfect crystal were last relaxed with four k-points in place of one, which by itself changed their energies by up to 0.05 eV, except that a state with a trapped or a widely spread carrier kept one, and takes that change from a state without it. DD-RSH-CAM wasn't run in that cell, and its energies at those charges are given the same changes. Any other charge takes the change of the nearest one that was repeated.", "As the Fermi level rises through the gap, the defect's charge seems to go from +1 to 0, then −1, then −2. (+1/0) isn't settled, and came out 0.03 eV above the valence-band top and 1.38 eV below the conduction-band bottom. (0/−1) lies 0.47 eV above the valence-band top and 0.94 eV below the conduction-band bottom. (−1/−2) lies 0.89 eV above the valence-band top and 0.52 eV below the conduction-band bottom.", "Counting from the valence-band top, the study from r²SCAN+rVV10's energies, in HSE06's gap of 1.5 eV, has (0/−1) at 0.55 eV; (−1/−2) at 0.69 eV. That puts (0/−1) 0.90 eV and (−1/−2) 0.77 eV below HSE06's conduction-band bottom.", "At a charge of 0, it has 2 Se at 2.44 to 2.48 Å, 1 S at 2.44 Å and 2 Ge at 2.54 to 2.76 Å, where Ge had 1 S at 2.44 Å and 2 Se at 2.57 Å (of which 1 Se is now 4.06 Å away), and lies 1.3 Å off the site. At a charge of +1, with one unpaired electron and 48% of the atoms' spin on one Pd, it has 1 S at 2.51 Å, 3 Se at 2.55 to 2.59 Å and 2 Ge at 2.84 to 2.90 Å, where Ge had 1 S at 2.44 Å and 2 Se at 2.57 Å, and lies 0.8 Å off the site, and one Se atom has moved 0.8 Å towards the defect's site. At a charge of −1, with one unpaired electron and 49% of the atoms' spin on one Pd, it has 1 S at 2.50 Å, 2 Se at 2.53 to 2.63 Å and 2 Ge at 2.56 to 2.70 Å, where Ge had 1 S at 2.44 Å and 2 Se at 2.57 Å (of which 1 Se is now 3.96 Å away), and lies 1.3 Å off the site. At a charge of −2, it has 2 Ge at 2.53 Å, 3 Se at 2.54 to 2.95 Å and 1 S at 2.87 Å, where Ge had 1 S at 2.44 Å and 2 Se at 2.57 Å, and lies 1.1 Å off the site.", "In DD-RSH-CAM some of the charge is in a band at a charge of +2, so that state is left out.", "The defect's own relaxation in DD-RSH-CAM gained 0.03 eV at +1, 0.04 eV at 0, 0.04 eV at −1 and 0.06 eV at −2. At a charge of +1 a carrier has a wide orbital, which in so small a cell gains up to 0.13 eV too much by exchange with itself, so it may be bound that much less.", "At a charge of −2 the defect can capture a hole from the valence-band top, which frees 0.89 eV. The atoms then rearrange, by 19.0 amu^½ Å in mass-weighted distance, and give 0.29 eV to phonons. Of that relaxation, 0.04 eV is the correction for the cell's size, mostly for the ions' polarisation beyond it. The motion and its forces are only those within the cell. An atom moves by 1.5 Å or more, even to the nearest copy of the final structure. Any error in DD-RSH-CAM's gap passes into these energies. One pair of parabolas doesn't describe so long a move, so the phonons' energy, the Huang–Rhys factor and the barrier can't be trusted. This isn't the light of a transition within Pd's own d or f shells, which wasn't calculated. This hybrid's light, as it's calculated here, wasn't checked against measurement. In r²SCAN+rVV10 a larger supercell with four k-points makes the relaxation energy 41% lower. If the defect's level is nearly degenerate, those four can hide a real Jahn–Teller distortion, and that cell's value may itself be too low. Neither cell's value is known to be right. This capture's own is the first cell's, so it and the distance, Huang–Rhys factor, barrier and emission that go with it can't be trusted. The zero-phonon line doesn't depend on it.", "Where Pd has a partly filled d or f shell, its levels are less sure, since its starting structures and spins come from semilocal functionals, and a hybrid too can misplace such a shell."]}, "run_times": ["HSE06 single point, with a search for lower states, in our DFT code, 2 runs (64 atoms): 499 to 958 s each on 8 vCPUs (Intel Xeon).", "HSE06 relaxation, with a search for lower states, in our DFT code, 7 runs (64 atoms): 272 to 1,538 s each on 8 vCPUs (AMD EPYC, Intel Xeon).", "HSE06 band edges of the host in our DFT code, 2 runs (16 atoms): 40 to 44 s each on 16 vCPUs (Intel Xeon).", "HSE06 relaxation of the host's own cell in our DFT code (16 atoms): 236 s on 8 vCPUs (Intel Xeon).", "DD-RSH-CAM single point, with a search for lower states, in our DFT code, 2 runs (64 atoms): 1,225 to 1,651 s each on 8 vCPUs (Intel Xeon).", "DD-RSH-CAM relaxation, with a search for lower states, in our DFT code, 7 runs (64 atoms): 381 to 1,597 s each on 8 vCPUs (AMD EPYC, Intel Xeon).", "DD-RSH-CAM band edges of the host in our DFT code, 2 runs (16 atoms): 51 to 60 s each on 16 vCPUs (Intel Xeon).", "DD-RSH-CAM relaxation of the host's own cell in our DFT code (16 atoms): 495 s on 8 vCPUs (Intel Xeon).", "HSE06 single point of a reference in our DFT code, 2 runs (1 to 2 atoms): 12 to 18 s each on 8 vCPUs (AMD EPYC).", "r²SCAN+rVV10 single point, with a search for lower states, in our DFT code, 4 runs (64 atoms): 69 to 243 s each on 8 vCPUs (AMD EPYC, Intel Xeon).", "r²SCAN+rVV10 single point of a reference in our DFT code, 2 runs (1 to 2 atoms): 3 to 4 s each on 8 vCPUs (AMD EPYC).", "G₀W₀ of the host in our DFT code (16 atoms): 109 s on 16 vCPUs (Intel Xeon).", "G₀W₀ of a doped supercell in our DFT code, 2 runs (64 atoms): 106 to 128 s each on 16 vCPUs (AMD EPYC)."]}